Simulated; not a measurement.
{"material": "PtTeSe on ZrSSe", "family": "stacked monolayers of transition-metal dichalcogenides", "design": {"first": "ZrSSe", "second": "PtTeSe"}, "what": "The band offsets of one monolayer on another. The barrier for an electron is the second sheet's conduction edge less the first's, and for a hole the first's valence edge less the second's. Where a sheet's two faces are of different elements, the one named last faces the other sheet. A polar sheet's free structure may be given either way up. No sheet's stability was tested. Structures are Cartesian, in Å.", "method": "Each free sheet is relaxed in r²SCAN+rVV10 within its structure type, after a rough relaxation in PBEsol. Its band edges against the vacuum are HSE06's, with r²SCAN's shift by spin–orbit coupling. A slightly strained common cell, relaxed in r²SCAN+rVV10, adds the dipole that joining makes. It stands for a twisted or incommensurate stack, on which the spacing and binding depend. The sheets' mixing of states and screening of each other are left out, as are excitons, and an alloy is one ordered cell. All is in VASP, without spin polarisation.", "check_against_measurements": {"summary": "Five measured barriers for electrons, all between dichalcogenides of Mo, W or Pt, were missed by 0.07 eV on average, and the difference between two that share a sheet by 0.13 eV, against 0.29 for predicting no change. Three are differences of excitons' energies that neglect their binding, so are probably too small (Baranowski 2017, Catanzaro 2023, Zhao 2024), one is converted from a valence offset (Li 2021, with Goryca 2019's gaps), and the only one from tunnelling spectra was missed by 0.26 eV (Zhang 2025). No polar sheet, no sheet of Zr, Hf or Pd, and no gap or binding energy was checked.", "properties": {"barrier for electrons": {"bar": "missed, with only five measured junctions and four independent changes, where it asks for six of each (their error in a change was 0.13 eV, against 0.29 for predicting none)", "least_change_taken_as_resolved": "0.3 eV"}}, "failed": {"barrier for holes": "an error in a change of 1.12 eV, against a bar of 0.35 and 1.07 for predicting no change, mostly through three doubtful measurements among nine"}}, "first": {"name": "ZrSSe", "formula": "ZrSeS", "structure_type": "octahedra, like CdI₂", "edges_against_the_facing_vacuum_eV": {"r2SCAN": {"valence": -6.253, "conduction": -5.174}, "HSE06": {"valence": -6.505, "conduction": -5.016}, "HSE06_with_spin_orbit_shift": {"valence": -6.389, "conduction": -5.012}}, "edges_in_this_cell's_zone": ["Γ", "M"], "gap_eV": 1.376, "least_direct_gap_eV": 1.981, "vacuum_rise_from_far_to_facing_side_eV": 0.084, "before_relaxing": {"symbols": ["S", "Zr", "Se"], "cell": [[3.6751, 0.0, 0.0], [-1.83755, 3.18273, 0.0], [0.0, 0.0, 17.151943]], "positions": [[-0.0, 2.12182, 7.0], [0.0, 0.0, 8.450097], [1.83755, 1.06091, 10.151943]]}, "relaxed": {"symbols": ["S", "Zr", "Se"], "cell": [[3.73564, 0.0, 0.0], [-1.86782, 3.235159, 0.0], [0.0, 0.0, 17.006284]], "positions": [[-0.0, 2.156773, 7.0], [-0.0, 0.0, 8.38677], [1.86782, 1.078386, 10.006284]]}}, "second": {"name": "PtTeSe", "formula": "PtTeSe", "structure_type": "octahedra, like CdI₂", "edges_against_the_facing_vacuum_eV": {"r2SCAN": {"valence": -5.848, "conduction": -4.722}, "HSE06": {"valence": -5.997, "conduction": -4.565}, "HSE06_with_spin_orbit_shift": {"valence": -5.727, "conduction": -4.596}}, "edges_in_this_cell's_zone": ["Γ", "0.82 Å⁻¹ from Γ"], "gap_eV": 1.131, "least_direct_gap_eV": 1.656, "vacuum_rise_from_far_to_facing_side_eV": 0.883, "before_relaxing": {"symbols": ["Se", "Pt", "Te"], "cell": [[3.6608, 0.0, 0.0], [-1.8304, 3.170346, 0.0], [0.0, 0.0, 17.188142]], "positions": [[-0.0, 2.113564, 7.0], [0.0, 0.0, 8.444454], [1.8304, 1.056782, 10.188142]]}, "relaxed": {"symbols": ["Se", "Pt", "Te"], "cell": [[3.832608, 0.0, 0.0], [-1.916304, 3.319136, 0.0], [0.0, 0.0, 16.727501]], "positions": [[-0.0, 2.212757, 7.0], [-0.0, 0.0, 8.309944], [1.916304, 1.106379, 9.727501]]}}, "alignment": "type II, with electrons in ZrSSe and holes in PtTeSe, 0.76 eV apart", "barriers_from_first_into_second_eV": {"electron": 0.374, "hole": -0.619}, "stack": {"principal_strains": [[0.0131, 0.0131], [-0.0126, -0.0126]], "spacing_A": 3.371, "rigid_binding_meV_per_A2": 14.49, "rise_of_second_sheet_by_the_dipole_eV": -0.042, "before_relaxing": {"symbols": ["S", "Zr", "Se", "S", "Zr", "Se", "S", "Zr", "Se", "S", "Zr", "Se", "S", "Zr", "Se", "S", "Zr", "Se", "S", "Zr", "Se", "Se", "Pt", "Te", "Se", "Pt", "Te", "Se", "Pt", "Te", "Se", "Pt", "Te", "Se", "Pt", "Te", "Se", "Pt", "Te", "Se", "Pt", "Te"], "cell": [[10.012673, 0.0, 0.0], [-5.006336, 8.671229, 0.0], [0.0, 0.0, 23.009785]], "positions": [[4.291145, 0.825831, 7.0], [6.436718, 1.238747, 8.38677], [5.006337, 2.89041, 10.006284], [3.575954, 4.542072, 7.0], [5.721527, 4.954988, 8.38677], [4.291146, 6.606651, 10.006284], [0.715191, 2.064578, 7.0], [2.860764, 2.477494, 8.38677], [1.430382, 4.129157, 10.006284], [2.860763, 8.258313, 7.0], [0.0, 0.0, 8.38677], [8.582291, 1.651663, 10.006284], [-0.0, 5.780819, 7.0], [2.145573, 6.193735, 8.38677], [0.715191, 7.845398, 10.006284], [7.151909, 3.303325, 7.0], [-0.715191, 3.716241, 8.38677], [-2.145572, 5.367904, 10.006284], [-3.575955, 7.019566, 7.0], [-1.430382, 7.432482, 8.38677], [2.145573, 0.412916, 10.006284], [2.455572, 5.537904, 13.282284], [1.740382, 7.602482, 14.592228], [0.31, 5.950819, 16.009785], [5.316336, 3.06041, 13.282284], [4.601145, 5.124988, 14.592228], [3.170764, 3.473325, 16.009785], [8.1771, 0.582916, 13.282284], [7.461909, 2.647494, 14.592228], [6.031527, 0.995831, 16.009785], [-1.120382, 4.299157, 13.282284], [-1.835573, 6.363735, 14.592228], [6.746718, 4.712072, 16.009785], [1.740382, 1.821663, 13.282284], [1.025191, 3.886241, 14.592228], [-0.405191, 2.234578, 16.009785], [-0.405191, 8.015398, 13.282284], [3.885954, 1.408747, 14.592228], [-2.550764, 8.428313, 16.009785], [6.031527, 6.776651, 13.282284], [0.31, 0.17, 14.592228], [3.885954, 7.189566, 16.009785]]}, "relaxed": {"symbols": ["S", "Zr", "Se", "S", "Zr", "Se", "S", "Zr", "Se", "S", "Zr", "Se", "S", "Zr", "Se", "S", "Zr", "Se", "S", "Zr", "Se", "Se", "Pt", "Te", "Se", "Pt", "Te", "Se", "Pt", "Te", "Se", "Pt", "Te", "Se", "Pt", "Te", "Se", "Pt", "Te", "Se", "Pt", "Te"], "cell": [[10.012673, 0.0, 0.0], [-5.006336, 8.671229, 0.0], [0.0, 0.0, 23.120312]], "positions": [[4.288945, 0.82457, 7.001668], [6.437884, 1.238556, 8.368015], [5.003075, 2.888551, 9.94896], [3.57562, 4.5444, 7.00183], [5.721355, 4.956609, 8.368569], [4.289414, 6.607656, 9.972213], [0.717332, 2.062593, 7.000946], [2.860074, 2.476787, 8.367081], [1.428263, 4.126664, 9.971098], [2.863068, 8.260118, 7.00069], [-7.2e-05, -0.000592, 8.37182], [8.584705, 1.656993, 9.964156], [-0.000105, 5.780262, 7.000468], [2.145504, 6.195397, 8.365034], [0.721801, 7.844789, 9.962863], [7.152728, 3.30303, 7.001752], [-0.712766, 3.715146, 8.364717], [-2.148749, 5.371476, 9.968343], [-3.578829, 7.01938, 7.0], [-1.433107, 7.431651, 8.367035], [2.146358, 0.407725, 9.969942], [2.454852, 5.539041, 13.331857], [1.739733, 7.601104, 14.6693], [0.308472, 5.950131, 16.120312], [5.31915, 3.063019, 13.348732], [4.600945, 5.127768, 14.669159], [3.170862, 3.474667, 16.117706], [8.174059, 0.575371, 13.337312], [7.464697, 2.647071, 14.668172], [6.031195, 0.996046, 16.11596], [-1.115571, 4.296621, 13.33334], [-1.836612, 6.363087, 14.668076], [6.746477, 4.710818, 16.116982], [1.737608, 1.828171, 13.333447], [1.025352, 3.887198, 14.667909], [-0.402525, 2.234403, 16.117443], [-0.410257, 8.014865, 13.338227], [3.885059, 1.408526, 14.667819], [-2.550898, 8.427559, 16.115701], [6.035427, 6.777137, 13.330284], [0.310861, 0.169041, 14.666687], [3.885339, 7.191173, 16.116391]]}}, "run_times": ["r²SCAN+rVV10 relaxation of a free sheet in VASP, on 9×9 k-points (3 atoms): 398 s on 16 vCPUs (AMD EPYC).", "r²SCAN and HSE06 bands of a free sheet in VASP, on 12×12 k-points, 2 runs (3 atoms): 87 to 125 s each on 16 vCPUs (Intel Xeon).", "r²SCAN bands of a free sheet with spin–orbit coupling in VASP, on 24×24 k-points, 2 runs (3 atoms): 272 to 518 s each on 16 vCPUs (AMD EPYC).", "r²SCAN+rVV10 relaxation of a free sheet in VASP, on 8×8 k-points (3 atoms): 278 s on 16 vCPUs (AMD EPYC).", "r²SCAN+rVV10 search for the stack's spacing in VASP, on 2×2 k-points (42 atoms): 1,103 s on 16 vCPUs (AMD EPYC).", "r²SCAN+rVV10 relaxation of the stack in VASP, on 2×2 k-points (42 atoms): 1,169 s on 16 vCPUs (AMD EPYC).", "r²SCAN+rVV10 energy and dipole of the stack in VASP, on 2×2 k-points (42 atoms): 540 s on 16 vCPUs (Intel Xeon).", "r²SCAN+rVV10 energy and dipole of the stack's lower sheet in VASP, on 2×2 k-points (21 atoms): 308 s on 16 vCPUs (AMD EPYC).", "r²SCAN+rVV10 energy and dipole of the stack's upper sheet in VASP, on 2×2 k-points (21 atoms): 185 s on 16 vCPUs (AMD EPYC)."]}